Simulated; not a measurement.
{"formula": "BiMn2O5", "space_group": "Pbam", "property": "relaxed structure and ground state", "method": {"name": "r²SCAN+rVV10", "program": "dft", "spin_orbit_shift_from": {"band gap": "r²SCAN+rVV10+SOC", "formation energy": "r²SCAN+rVV10+SOC"}, "in_general": "The crystal is relaxed with density functional theory in a plane-wave PAW code, using r²SCAN+rVV10, with spin. That is r²SCAN, a meta-GGA functional, with the nonlocal rVV10 term for dispersion forces. DFT starts from a learned potential's guess (PET-MAD or PET-OMat) where that lies near the starting structure, and from the starting structure too where the guess goes far. A few collinear magnetic orders are tried wherever a moment survives, and the relaxation keeps the starting symmetry unless such an order lowers it. All this is at 0 K, for perfectly ordered crystals, without zero-point energy, spin–orbit coupling or a Hubbard U."}, "caution": "Some of these results are doubtful; see the notes after them.", "values": {"volume_Å3_per_atom": 11.41, "density_g_per_cm3": 7.25, "formation_energy_eV_per_atom": -1.935, "cohesive_energy_eV_per_atom": 4.9, "band_gap_eV": 1.59, "least_direct_gap_eV": 1.59, "formation_energy_with_spin_orbit_eV_per_atom": -1.871, "band_gap_with_spin_orbit_eV": 1.55, "magnetic_order": "antiferromagnetic", "net_spin_moment_μB_per_formula_unit": 0.0, "largest_atomic_spin_moment_μB": 3.16}, "structure": {"cell": {"a": 7.476, "b": 8.542, "c": 5.719}, "sites": [["Bi", "4g", 0.1541, 0.3329, 0], ["Mn", "4e", 0, 0, 0.2598], ["Mn", "4h", 0.0941, 0.6492, 0.5], ["O", "4f", 0, 0.5, 0.2847], ["O", "4g", 0.1555, 0.0544, 0], ["O", "4h", 0.1462, 0.0724, 0.5], ["O", "8i", 0.1111, 0.7996, 0.254]], "relaxed_in": "r²SCAN+rVV10", "starting_structure": "a measured one from the Crystallography Open Database", "before_relaxation": {"space_group": "Pbam", "cell": {"a": 7.54, "b": 8.534, "c": 5.766}, "sites": [["Bi", "4g", 0.1597, 0.3357, 0], ["Mn", "4e", 0, 0, 0.262], ["Mn", "4h", 0.093, 0.646, 0.5], ["O", "4f", 0, 0.5, 0.281], ["O", "4g", 0.147, 0.075, 0], ["O", "4h", 0.147, 0.082, 0.5], ["O", "8i", 0.114, 0.824, 0.25]]}}, "measured": ["Measured at an unlisted temperature: a = 7.540 Å, b = 8.534 Å and c = 5.766 Å (Niizeki and Wachi, Zeitschrift für Kristallographie 127, 173, 1968; COD 9008146). The relaxed volume is 1.6% smaller. In the measured cell, the relaxed fractional coordinates put every atom within 0.22 Å of its measured place."], "notes_on_the_results": {"notes": ["Relaxed BiMn₂O₅: space group Pbam, 32 atoms in the primitive cell, 11.41 Å³ per atom, 7.25 g/cm³", "Neighbours: Bi has 8 O at 2.30 to 2.71 Å. Mn1 has 6 O (2 at 1.86, 2 at 1.90 and 2 at 1.94 Å) [MnO₆ octahedron, angles 80 to 98°]. Mn2 has 5 O (4 at 1.91 and 1 at 2.05 Å) [MnO₅ square pyramid]. O1 and O2 have 2 Mn at 1.91 to 1.94 Å (100° apart) and 2 Bi at 2.37 to 2.45 Å. O3 has 3 Mn (2 at 1.86 and 1 at 2.05 Å). O4 has 2 Mn at 1.90 and 1.91 Å (124° apart) and 2 Bi at 2.30 and 2.71 Å. The shortest Mn–Mn distance is 2.75 Å, Bi–Mn 3.31 Å and Bi–Bi 3.67 Å.", "DFT ends in this structure both from the starting structure and from a learned potential's guess.", "Formation energy: −1.935 eV per atom, from rhombohedral Bi (space group R-3m), antiferromagnetic δ-Mn (space group Im-3m, lower in r²SCAN+rVV10 than its usual form) and O₂ molecules.", "Magnetism: antiferromagnetic, with no net moment. Spins are parallel out to 2.75 Å, and opposed in all of the Mn2–Mn2 pairs at 2.91 Å and in all of the Mn1–Mn1 pairs at 2.97 Å. The moments within atomic spheres, whose radii are about 0.4 of each atom's shortest bond and so grow with it, are Mn1 ±2.38, Mn2 ±3.15 μB.", "This is the lowest state found from 45 collinear starts. On the structure relaxed from parallel spins, rougher runs with fewer k-points give the states these energies in meV per Mn, by the share of pairs that are opposed: this order (none of Mn1–Mn1 at 2.77 Å, all of Mn2–Mn2 at 2.92 Å, all of Mn1–Mn1 at 2.98 Å, all of Mn1–Mn2 at 3.59 Å and half of Mn2–Mn2 at 4.11 Å), −23; none of Mn1–Mn1 at 2.77 Å, all of Mn2–Mn2 at 2.92 Å, none of Mn1–Mn1 at 2.98 Å, half of Mn1–Mn2 at 3.59 Å and all of Mn2–Mn2 at 4.11 Å, −19.2; none of Mn1–Mn1 at 2.77 Å, all of Mn2–Mn2 at 2.92 Å, none of Mn1–Mn1 at 2.98 Å, half of Mn1–Mn2 at 3.59 Å and none of Mn2–Mn2 at 4.11 Å, −18.5; all of Mn1–Mn1 at 2.77 Å, all of Mn2–Mn2 at 2.92 Å, none of Mn1–Mn1 at 2.98 Å, half of Mn1–Mn2 at 3.59 Å and none of Mn2–Mn2 at 4.11 Å, −17.3; parallel, 0. With each relaxed and with the full k-points, this state lies 28 meV per Mn below parallel spins. The list leaves out further states, from −17.0 up.", "This order shifts atoms by up to 0.01 Å, which is averaged out in the structure above.", "Band gap (r²SCAN+rVV10): 1.59 eV, direct. That is in the zone of the magnetic cell, which is twice as large as the crystal's primitive cell and folds its bands.", "Band gap in r²SCAN+rVV10, with spin–orbit coupling: 1.55 eV, against 1.59 eV without it.", "Spin moments in μB with the coupling (and without it, on the same k-mesh), started from the ground state's own along c: Mn 2.37 to 3.16 (2.38 to 3.16). Orbital moments aren't counted.", "In r²SCAN+rVV10 the coupling raises the formation energy by 0.064 eV per atom, to −1.871."]}, "run_times": {"this_calculation": ["The learned potential PET-OMat, first guess at the structure, which DFT may not use (32 atoms): 13 s on 4 vCPUs (AMD EPYC).", "r²SCAN+rVV10 single point, 56 runs (spin-polarised): from 9 s (32 atoms, 24 k-points) to 55 s (64 atoms, 75 k-points) on 16 vCPUs, summing to 21 min.", "r²SCAN+rVV10 relaxation, 6 runs (spin-polarised): from 19 s (32 atoms, 24 k-points, 7 steps) to 5.9 min (64 atoms, 16 k-points, 7 steps) on 16 vCPUs, summing to 10 min.", "r²SCAN+rVV10 single point with band energies, 3 runs (64 atoms, 75 k-points, spin-polarised): from 2.5 min (bands at 28 k-points) to 9.9 min (bands at 41 k-points) on 16 vCPUs, summing to 17 min.", "r²SCAN+rVV10+SOC single point with band energies (64 atoms, 16 k-points, bands at 13 k-points): 18 min on 16 vCPUs (AMD EPYC).", "Together these used 17 vCPU-hours."]}}